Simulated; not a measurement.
{"material": "Cu(111) on NbSi₂(0001) (C40 structure)", "family": "metal films on silicides and a germanide", "design": {"metal": "Cu(111)", "substrate": "NbSi2(0001)"}, "interface": "Cu(111) on NbSi₂(0001) (C40 structure)", "metal_structure": "fcc", "model": "A clean film on a clean face, at 0 K. It is strained to a common cell with at least six of its atoms to a layer, and never to a smaller one or a multiple of that, even where the two lattices match, so it usually meets the face at many different sites. The work of adhesion is the work to part them, or twice the metal's surface energy if that is less. The contact angle follows from it by the Young–Dupré equation.", "method": "r²SCAN+rVV10 with PAW at 450 eV, in the DFT code. The learned potential PET-MAD searched for the face's reconstruction and the film's placing, and DFT relaxed the lowest that it found, with the ceramic's lower half held and the film's outer layers rigid. There is no dipole correction. Each material's crystal and surface energy, and an insulator's band edges, were calculated once beforehand, and aren't among this design's timed runs.", "check_against_measurements": {"summary": "No measurement of wetting was found for these crystals, so the values are unchecked. On insulating oxides and halides, the same method's changes were 0.73 J/m² off, against 0.84 for predicting none.", "properties": {}}, "work_of_adhesion_J_per_m2": 3.51, "work_to_part_J_per_m2": 3.51, "work_to_part_before_sides_relax_J_per_m2": 3.89, "work_to_part_by_PET_MAD_J_per_m2": 3.02, "given_back_as_sides_relax_J_per_m2": {"film": 0.32, "ceramic": 0.06}, "contact_angle_degrees": 26, "metal_surface_energy_J_per_m2": 1.85, "ceramic_surface_energy_mean_of_both_faces_J_per_m2": 2.64, "first_layer_above_highest_ceramic_atom_angstrom": 2.08, "first_layer_to_nearest_ceramic_atom": {"Cu–Nb": {"least_angstrom": 2.49, "mean_angstrom": 2.89, "film_atoms": 18, "film_atoms_near_the_least": 6, "near_means_within_angstrom": 0.35}, "Cu–Si": {"least_angstrom": 2.28, "mean_angstrom": 2.63, "film_atoms": 18, "film_atoms_near_the_least": 14, "near_means_within_angstrom": 0.35}}, "in_the_top_angstrom_of_a_cell_of_the_bare_face": "2 Si and 1 Nb", "area_angstrom2": 99.1, "film_principal_strains": [0.064, -0.0578], "angle_as_laid_between_film_shortest_in_plane_bond_and_face_shortest_repeat_degrees": 0.0, "k_mesh": [5, 2, 1], "crystals": ["NbSi₂ is indexed in P6222, with a = 4.783 Å, c = 6.579 Å, as DFT relaxed it. It started from the Crystallography Open Database's entry 1532204, which PET-MAD relaxed first."], "structure_relaxed_by_PET_MAD": {"cell_angstrom": [[4.783, 0.0, 0.0], [-2.392, 20.713, 0.0], [0.0, 0.0, 30.369]], "elements": ["Nb", "Nb", "Nb", "Nb", "Nb", "Si", "Si", "Si", "Si", "Si", "Si", "Si", "Si", "Si", "Si", "Nb", "Nb", "Nb", "Nb", "Nb", "Si", "Si", "Si", "Si", "Si", "Si", "Si", "Si", "Si", "Si", "Nb", "Nb", "Nb", "Nb", "Nb", "Si", "Si", "Si", "Si", "Si", "Si", "Si", "Si", "Si", "Si", "Nb", "Nb", "Nb", "Nb", "Nb", "Si", "Si", "Si", "Si", "Si", "Si", "Si", "Si", "Si", "Si", "Nb", "Nb", "Nb", "Nb", "Nb", "Si", "Si", "Si", "Si", "Si", "Si", "Si", "Si", "Si", "Si", "Nb", "Nb", "Nb", "Nb", "Nb", "Si", "Si", "Si", "Si", "Si", "Si", "Si", "Si", "Si", "Si", "Cu", "Cu", "Cu", "Cu", "Cu", "Cu", "Cu", "Cu", "Cu", "Cu", "Cu", "Cu", "Cu", "Cu", "Cu", "Cu", "Cu", "Cu", "Cu", "Cu", "Cu", "Cu", "Cu", "Cu", "Cu", "Cu", "Cu", "Cu", "Cu", "Cu", "Cu", "Cu", "Cu", "Cu", "Cu", "Cu", "Cu", "Cu", "Cu", "Cu", "Cu", "Cu", "Cu", "Cu", "Cu", "Cu", "Cu", "Cu", "Cu", "Cu", "Cu", "Cu", "Cu", "Cu", "Cu", "Cu", "Cu", "Cu", "Cu", "Cu", "Cu", "Cu", "Cu", "Cu", "Cu", "Cu", "Cu", "Cu", "Cu", "Cu", "Cu", "Cu"], "positions_angstrom": [[1.197, 2.074, 5.577], [3.588, 6.216, 5.577], [1.197, 10.359, 5.577], [-1.195, 14.501, 5.577], [1.197, 18.644, 5.577], [3.56, 0.678, 5.501], [1.168, 4.82, 5.501], [3.56, 8.963, 5.501], [1.168, 13.105, 5.501], [-1.224, 17.248, 5.501], [3.618, 3.471, 5.5], [1.226, 7.613, 5.5], [-1.166, 11.756, 5.5], [1.226, 15.898, 5.5], [-1.166, 20.041, 5.5], [3.588, 2.073, 7.74], [1.196, 6.215, 7.74], [-1.196, 10.358, 7.74], [1.196, 14.5, 7.74], [-1.196, 18.643, 7.74], [1.266, 3.479, 7.698], [3.658, 7.622, 7.698], [1.266, 11.764, 7.698], [-1.125, 15.907, 7.698], [1.266, 20.049, 7.698], [1.125, 0.667, 7.698], [3.516, 4.809, 7.698], [1.125, 8.952, 7.698], [-1.267, 13.094, 7.698], [1.125, 17.237, 7.698], [2.392, 0.0, 9.91], [0.0, 4.143, 9.91], [2.392, 8.285, 9.91], [0.0, 12.428, 9.91], [2.392, 16.57, 9.91], [-0.0, 1.315, 9.91], [2.392, 5.458, 9.91], [-0.0, 9.6, 9.91], [2.392, 13.743, 9.91], [-0.0, 17.885, 9.91], [2.392, 2.828, 9.91], [0.0, 6.97, 9.91], [2.392, 11.113, 9.91], [0.0, 15.255, 9.91], [2.392, 19.398, 9.91], [1.19, 2.071, 12.114], [3.59, 6.212, 12.127], [1.203, 10.353, 12.119], [-1.192, 14.495, 12.095], [1.19, 18.645, 12.094], [3.637, 0.661, 12.101], [1.251, 4.798, 12.115], [3.649, 8.938, 12.115], [1.258, 13.077, 12.096], [-1.146, 17.228, 12.086], [3.528, 3.484, 12.108], [1.143, 7.625, 12.112], [-1.245, 11.764, 12.1], [1.143, 15.915, 12.087], [-1.259, 20.061, 12.089], [3.578, 2.056, 14.299], [1.207, 6.209, 14.314], [-1.171, 10.367, 14.305], [1.212, 14.502, 14.259], [-1.209, 18.64, 14.258], [1.242, 3.477, 14.328], [3.655, 7.634, 14.338], [1.274, 11.788, 14.316], [-1.142, 15.928, 14.264], [1.229, 20.057, 14.291], [1.131, 0.636, 14.305], [3.542, 4.782, 14.333], [1.172, 8.941, 14.33], [-1.215, 13.085, 14.294], [1.128, 17.224, 14.267], [2.362, -0.047, 16.47], [-0.007, 4.107, 16.507], [2.42, 8.306, 16.509], [0.047, 12.49, 16.483], [2.375, 16.569, 16.399], [-0.017, 1.26, 16.513], [2.418, 5.476, 16.535], [0.083, 9.729, 16.524], [2.497, 13.915, 16.475], [-0.018, 17.909, 16.526], [2.33, 2.68, 16.522], [-0.008, 6.909, 16.528], [2.42, 11.144, 16.517], [-0.009, 15.3, 16.452], [2.282, 19.212, 16.462], [3.616, 6.151, 18.51], [6.002, 6.153, 18.604], [4.857, 8.365, 18.459], [3.688, 10.599, 18.583], [2.492, 12.778, 18.486], [7.265, 8.375, 19.004], [6.06, 10.576, 18.542], [4.89, 12.901, 18.97], [3.677, 15.126, 18.575], [3.347, 17.823, 18.605], [2.319, 20.23, 18.53], [6.081, 15.038, 18.512], [5.751, 17.522, 18.723], [4.721, 19.858, 18.904], [3.549, 22.423, 18.528], [4.764, 3.867, 18.997], [5.908, 22.4, 18.596], [7.16, 3.968, 18.494], [3.469, 4.758, 20.769], [5.891, 4.79, 20.818], [4.759, 7.061, 20.666], [3.704, 9.345, 20.796], [2.592, 11.62, 20.684], [7.155, 6.954, 20.834], [6.062, 9.326, 20.791], [4.988, 11.531, 20.828], [3.84, 13.953, 20.807], [2.701, 16.276, 20.588], [1.911, 18.669, 20.675], [6.273, 13.91, 20.745], [5.1, 16.135, 20.676], [4.297, 18.46, 20.819], [3.311, 20.867, 20.72], [2.2, 23.093, 20.819], [5.703, 20.947, 20.764], [4.585, 23.222, 20.68], [3.264, 3.314, 22.813], [5.656, 3.314, 22.813], [4.593, 5.615, 22.813], [3.53, 7.917, 22.813], [2.467, 10.218, 22.813], [6.985, 5.615, 22.813], [5.922, 7.917, 22.813], [4.859, 10.218, 22.813], [3.796, 12.52, 22.813], [2.733, 14.821, 22.813], [1.67, 17.122, 22.813], [6.188, 12.52, 22.813], [5.124, 14.821, 22.813], [4.062, 17.122, 22.813], [2.999, 19.424, 22.813], [1.936, 21.725, 22.813], [5.39, 19.424, 22.813], [4.327, 21.725, 22.813], [3.442, 6.382, 24.869], [5.833, 6.382, 24.869], [4.77, 8.684, 24.869], [3.707, 10.985, 24.869], [2.644, 13.287, 24.869], [7.162, 8.684, 24.869], [6.099, 10.985, 24.869], [5.036, 13.287, 24.869], [3.973, 15.588, 24.869], [2.91, 17.89, 24.869], [1.847, 20.191, 24.869], [6.365, 15.588, 24.869], [5.302, 17.89, 24.869], [4.239, 20.191, 24.869], [3.176, 22.492, 24.869], [4.504, 4.081, 24.869], [5.568, 22.492, 24.869], [6.896, 4.081, 24.869]]}, "structure_relaxed_by_DFT": {"cell_angstrom": [[4.783, 0.0, 0.0], [-2.392, 20.713, 0.0], [0.0, 0.0, 30.369]], "elements": ["Nb", "Nb", "Nb", "Nb", "Nb", "Si", "Si", "Si", "Si", "Si", "Si", "Si", "Si", "Si", "Si", "Nb", "Nb", "Nb", "Nb", "Nb", "Si", "Si", "Si", "Si", "Si", "Si", "Si", "Si", "Si", "Si", "Nb", "Nb", "Nb", "Nb", "Nb", "Si", "Si", "Si", "Si", "Si", "Si", "Si", "Si", "Si", "Si", "Nb", "Nb", "Nb", "Nb", "Nb", "Si", "Si", "Si", "Si", "Si", "Si", "Si", "Si", "Si", "Si", "Nb", "Nb", "Nb", "Nb", "Nb", "Si", "Si", "Si", "Si", "Si", "Si", "Si", "Si", "Si", "Si", "Nb", "Nb", "Nb", "Nb", "Nb", "Si", "Si", "Si", "Si", "Si", "Si", "Si", "Si", "Si", "Si", "Cu", "Cu", "Cu", "Cu", "Cu", "Cu", "Cu", "Cu", "Cu", "Cu", "Cu", "Cu", "Cu", "Cu", "Cu", "Cu", "Cu", "Cu", "Cu", "Cu", "Cu", "Cu", "Cu", "Cu", "Cu", "Cu", "Cu", "Cu", "Cu", "Cu", "Cu", "Cu", "Cu", "Cu", "Cu", "Cu", "Cu", "Cu", "Cu", "Cu", "Cu", "Cu", "Cu", "Cu", "Cu", "Cu", "Cu", "Cu", "Cu", "Cu", "Cu", "Cu", "Cu", "Cu", "Cu", "Cu", "Cu", "Cu", "Cu", "Cu", "Cu", "Cu", "Cu", "Cu", "Cu", "Cu", "Cu", "Cu", "Cu", "Cu", "Cu", "Cu"], "positions_angstrom": [[1.197, 2.074, 5.577], [3.588, 6.216, 5.577], [1.197, 10.359, 5.577], [-1.195, 14.501, 5.577], [1.197, 18.644, 5.577], [3.56, 0.678, 5.501], [1.168, 4.82, 5.501], [3.56, 8.963, 5.501], [1.168, 13.105, 5.501], [-1.224, 17.248, 5.501], [3.618, 3.471, 5.5], [1.226, 7.613, 5.5], [-1.166, 11.756, 5.5], [1.226, 15.898, 5.5], [-1.166, 20.041, 5.5], [3.588, 2.073, 7.74], [1.196, 6.215, 7.74], [-1.196, 10.358, 7.74], [1.196, 14.5, 7.74], [-1.196, 18.643, 7.74], [1.266, 3.479, 7.698], [3.658, 7.622, 7.698], [1.266, 11.764, 7.698], [-1.125, 15.907, 7.698], [1.266, 20.049, 7.698], [1.125, 0.667, 7.698], [3.516, 4.809, 7.698], [1.125, 8.952, 7.698], [-1.267, 13.094, 7.698], [1.125, 17.237, 7.698], [2.392, 0.0, 9.91], [0.0, 4.143, 9.91], [2.392, 8.285, 9.91], [0.0, 12.428, 9.91], [2.392, 16.57, 9.91], [0.0, 1.315, 9.91], [2.392, 5.458, 9.91], [0.0, 9.6, 9.91], [2.392, 13.743, 9.91], [0.0, 17.885, 9.91], [2.392, 2.828, 9.91], [0.0, 6.97, 9.91], [2.392, 11.113, 9.91], [0.0, 15.255, 9.91], [2.392, 19.398, 9.91], [1.192, 2.065, 12.118], [3.591, 6.208, 12.127], [1.204, 10.353, 12.121], [-1.191, 14.491, 12.09], [1.191, 18.642, 12.086], [3.635, 0.651, 12.105], [1.248, 4.789, 12.118], [3.644, 8.936, 12.119], [1.257, 13.073, 12.097], [-1.146, 17.225, 12.082], [3.537, 3.481, 12.119], [1.151, 7.627, 12.119], [-1.239, 11.768, 12.109], [1.144, 15.915, 12.086], [-1.255, 20.058, 12.098], [3.578, 2.048, 14.31], [1.207, 6.204, 14.317], [-1.175, 10.364, 14.312], [1.214, 14.502, 14.259], [-1.215, 18.627, 14.261], [1.244, 3.471, 14.33], [3.659, 7.636, 14.334], [1.279, 11.798, 14.32], [-1.131, 15.926, 14.248], [1.23, 20.046, 14.29], [1.118, 0.616, 14.31], [3.534, 4.771, 14.333], [1.162, 8.936, 14.331], [-1.22, 13.083, 14.299], [1.112, 17.212, 14.257], [2.342, -0.084, 16.47], [-0.015, 4.092, 16.499], [2.423, 8.309, 16.5], [0.053, 12.509, 16.489], [2.378, 16.559, 16.379], [-0.045, 1.231, 16.531], [2.409, 5.487, 16.54], [0.086, 9.764, 16.528], [2.502, 13.94, 16.471], [-0.034, 17.881, 16.526], [2.319, 2.629, 16.528], [-0.002, 6.871, 16.532], [2.434, 11.132, 16.531], [0.01, 15.322, 16.449], [2.253, 19.161, 16.468], [3.62, 6.133, 18.505], [6.006, 6.138, 18.6], [4.873, 8.348, 18.409], [3.7, 10.58, 18.579], [2.49, 12.744, 18.419], [7.288, 8.357, 18.99], [6.07, 10.554, 18.53], [4.907, 12.88, 18.973], [3.661, 15.016, 18.488], [3.361, 17.81, 18.594], [2.262, 20.213, 18.495], [6.073, 15.066, 18.525], [5.77, 17.614, 18.673], [4.655, 19.901, 18.916], [3.529, 22.395, 18.506], [4.766, 3.837, 18.982], [5.886, 22.388, 18.593], [7.159, 3.957, 18.442], [3.452, 4.777, 20.728], [5.873, 4.813, 20.786], [4.736, 7.086, 20.643], [3.7, 9.366, 20.776], [2.595, 11.655, 20.657], [7.136, 6.964, 20.818], [6.061, 9.338, 20.755], [4.992, 11.534, 20.814], [3.852, 13.99, 20.772], [2.701, 16.281, 20.506], [1.885, 18.685, 20.666], [6.282, 13.936, 20.727], [5.098, 16.182, 20.628], [4.272, 18.488, 20.805], [3.267, 20.9, 20.695], [2.153, 23.111, 20.811], [5.666, 20.968, 20.746], [4.536, 23.248, 20.65], [3.266, 3.32, 22.779], [5.658, 3.32, 22.779], [4.595, 5.621, 22.779], [3.532, 7.923, 22.779], [2.469, 10.224, 22.779], [6.987, 5.621, 22.779], [5.924, 7.923, 22.779], [4.861, 10.224, 22.779], [3.798, 12.525, 22.779], [2.735, 14.827, 22.779], [1.672, 17.128, 22.779], [6.189, 12.525, 22.779], [5.126, 14.827, 22.779], [4.063, 17.128, 22.779], [3.0, 19.43, 22.779], [1.937, 21.731, 22.779], [5.392, 19.43, 22.779], [4.329, 21.731, 22.779], [3.443, 6.388, 24.835], [5.835, 6.388, 24.835], [4.772, 8.69, 24.835], [3.709, 10.991, 24.835], [2.646, 13.293, 24.835], [7.164, 8.69, 24.835], [6.101, 10.991, 24.835], [5.038, 13.293, 24.835], [3.975, 15.594, 24.835], [2.912, 17.895, 24.835], [1.849, 20.197, 24.835], [6.366, 15.594, 24.835], [5.304, 17.895, 24.835], [4.24, 20.197, 24.835], [3.178, 22.498, 24.835], [4.506, 4.087, 24.835], [5.569, 22.498, 24.835], [6.898, 4.087, 24.835]]}, "run_times": ["search of a film's placings with PET-MAD (162 atoms): 134 s on 16 vCPUs (AMD EPYC).", "r²SCAN+rVV10 relaxation of a slab, 5 runs (72 to 162 atoms): 68 to 1,037 s each on 16 vCPUs (AMD EPYC, Intel Xeon)."]}